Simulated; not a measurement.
{"formula": "Sc2Co2Ge2C", "space_group": "C2/m", "property": "band gap", "method": {"name": "HSE06, without phonons or spin–orbit coupling", "program": "dft", "known_error": "In our tests HSE06 closed several narrow gaps, of up to 0.3 eV, and an optical one of 0.75 eV. A zero can also be false where the real crystal has a lower symmetry."}, "notes": ["The remaining notes are on the crystal's structure and ground state.", "r²SCAN puts the magnetic metals Cr, Fe and Co too low in energy beside many of their compounds, so one that has been made can seem unstable, most of all where that element is among its competing phases."], "caution": "Some of these results are doubtful; see the notes after them.", "values": {"band_gap_eV": 0.0}, "structure": {"cell": {"a": 10.295, "b": 3.725, "c": 6.501, "beta": 126.97}, "sites": [["Sc", "4i", 0.4409, 0, 0.7145], ["Co", "4i", 0.1952, 0, 0.0834], ["Ge", "4i", 0.1546, 0, 0.6846], ["C", "2a", 0, 0, 0]], "relaxed_in": "r²SCAN", "starting_structure": "a calculated one from the Alexandria database"}, "ground_state": {"method": "r²SCAN", "program": "dft", "energy_above_hull_meV_per_atom": 28, "band_gap_eV": 0.0, "magnetic_order": "antiferromagnetic"}, "notes_on_the_results": {"notes": ["The moments change markedly in HSE06: one on Co is 1.32 μB, against 0.49 μB in r²SCAN.", "In a metal a hybrid usually overstates the moments of d electrons, so the larger moment needn't be the right one.", "The remaining notes are on the crystal's structure and ground state.", "DFT often gives a metal weak moments that the real one lacks, so this one's may not be real."]}, "run_times": {"this_property": ["HSE06 single point with band energies (14 atoms, 96 k-points, bands at 9 k-points, spin-polarised): 97 s on 16 vCPUs (AMD EPYC).", "HSE06 single point (14 atoms, 96 k-points, spin-polarised): 71 s on 16 vCPUs (AMD EPYC).", "Together these used 45 vCPU-minutes."]}}